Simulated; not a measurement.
{"material": "amorphous SiO₂/largely crystalline HfO₂ with an oxide layer of 75% Sr and 25% Ca", "family": "dipole layers between amorphous silica and largely crystalline hafnia", "design": {"dopant": "Sr", "codopant": "Ca", "share": 25}, "added_cations_1e14_per_cm2": {"Ca": 1.81, "Sr": 5.44}, "method": "Learned potentials made this structure. NEP89 quenched the two films, and PET-MAD relaxed them, and then, with every mass set to 25 u, melted the middle of the stack at 5000 K, held it at 3200 K for 4.5 ps, cooled it to 1400 K in 9 ps and then to 100 K, and relaxed it. r²SCAN at 500 eV (PAW, Γ point, dipole correction) then relaxed it for up to 12 steps, towards 0.12 eV/Å. Atoms tagged 0 stayed where the potentials put them, and those tagged 2 moved as one body. The undoped stacks' and crystalline oxides' values were calculated beforehand in the DFT code, with the same PAW files. A threshold shift is the vacuum step of a blank, which is the same stack with a layer of HfO₂, less this stack's.", "check_against_measurements": "This method missed its check: for six elements, differences between mean shifts were 0.32 V off, where 0.25 was allowed and predicting no change gives 0.44. That supports a large change's direction, and not its size. The other quantities are unchecked. No measured shift was compared for Ca. Measured with Sr alone, in other stacks: the most negative of five caps of unknown dose (Kirsch et al., Applied Physics Letters, 2008), whose shifts were 0.25 to 0.6 V in size (Sivasubramani et al., VLSI Symposium 2007).", "limits": "There is no silicon channel, gate metal or fixed charge, and the layer was put at the interface by hand. The potentials have no explicit long-range electrostatics. PET-MAD's energies favour large dipoles more than r²SCAN's do, so it probably exaggerates differences between layers. The slab's free faces can set its gap. The melt's height is fixed by an assumed volume for each oxide, which the added thickness mostly repeats.", "note": "This is one small glass. Its step scatters from glass to glass by 0.6 to 1.2 V, depending on the layer, so only the mean of many is a prediction. A state's shares are as the DFT code divides it among the atoms, and another division would give other shares.", "zero_of_the_shifts": "The blank only adds HfO₂ to HfO₂, which should shift nothing, yet its vacuum step lies 0.26 ± 0.05 V from that of the stack with no layer, for an unknown cause. So the zero of these shifts is unsure by about that much, and those from the blank were mostly more negative than the measured ones.", "threshold_shift_of_all_cells_V": {"mean": -1.085, "standard_error": 0.088, "cells": 127, "mean_from_the_stack_with_no_layer": -0.816}, "r2SCAN": {"vacuum_step_hafnia_less_silica_eV": -2.409, "slab_gap_eV": 2.639, "highest_filled_state_shares": {"O": 0.94, "Si": 0.04, "Hf": 0.0, "Sr": 0.02, "Ca": 0.0}, "lowest_empty_state_shares": {"O": 0.39, "Si": 0.0, "Hf": 0.6, "Sr": 0.0, "Ca": 0.0}, "threshold_shift_V": 0.838, "largest_force_left_eV_per_angstrom": 0.078, "dopants": {"Ca": {"effective_coordination_number": 4.25, "oxygen_bond_angstrom": 2.305, "share_of_its_oxygens_on_Si": 0.44, "share_of_its_oxygens_on_Hf": 0.67}, "Sr": {"effective_coordination_number": 4.85, "oxygen_bond_angstrom": 2.475, "share_of_its_oxygens_on_Si": 0.65, "share_of_its_oxygens_on_Hf": 0.52}}, "Si_O_Si_bridges": 40, "oxygens_on_one_Si": 16, "O_O_bonds": 0}, "structure_from_the_learned_potentials": {"cell_angstrom": [10.5, 10.5, 29.0], "elements": "O Si Si O O Si Si O O Si O O O O O O Si Si O O O O O Si O O O O O Si O O Si Si Si O O O O O Si O Si O O Si O Si O O O O O O Si Si Si O Si O Si O O O O O Si Si Si O O O O O O O Hf O O Hf Hf O Hf O Hf O O Hf O O O Hf O O Hf O Hf O O Hf O O O O Hf O O O Hf Hf O O O Hf O Hf O Hf O O O Hf O Hf O Hf O O O Hf O O Hf O O Hf O Hf O O O Hf O O O Sr O O O Sr O O Sr Sr Ca Sr O Sr Ca O", "tags": "0111011010010010000011001111000001011000110100110100011000110100110110001221211212112121121222211112112222122112222121112112211212111221221121221111111111111111", "positions_angstrom": [[3.617, 1.126, 7.343], [1.47, 2.98, 13.806], [6.287, 1.27, 16.184], [6.689, 10.402, 15.339], [2.63, 7.328, 5.516], [4.424, 9.515, 12.291], [3.233, 1.872, 11.491], [6.095, 4.151, 5.754], [8.516, 8.336, 15.151], [1.507, 3.139, 6.139], [9.418, 0.23, 5.97], [1.976, 8.211, 9.976], [2.141, 4.634, 5.9], [0.182, 6.115, 5.962], [6.329, 2.86, 10.032], [10.441, 2.784, 5.807], [6.279, 2.517, 5.944], [1.749, 6.162, 6.292], [7.219, 9.412, 6.822], [8.988, 1.961, 7.893], [8.359, 10.304, 13.302], [2.581, 3.474, 14.854], [2.459, 2.173, 5.242], [8.832, 9.543, 6.923], [6.696, 4.338, 12.204], [1.172, 8.314, 12.616], [5.923, 6.417, 10.716], [10.496, 6.678, 11.014], [9.32, 8.074, 6.527], [2.61, 7.685, 8.612], [4.846, 8.746, 6.283], [6.202, 2.205, 7.543], [6.778, 5.261, 6.744], [8.188, 9.887, 14.906], [9.443, 6.507, 6.898], [7.946, 10.31, 10.64], [7.18, 1.846, 12.267], [1.699, 2.822, 7.734], [9.465, 6.393, 8.53], [7.808, 2.2, 5.492], [7.364, 0.217, 12.08], [3.909, 8.972, 13.678], [3.26, 8.761, 6.06], [5.43, 6.27, 13.445], [5.09, 1.649, 5.227], [9.194, 1.832, 6.268], [2.865, 1.814, 9.909], [0.779, 8.066, 11.083], [9.324, 9.931, 8.422], [7.875, 6.686, 12.334], [3.969, 6.852, 8.926], [2.619, 8.9, 7.538], [6.53, 4.688, 8.244], [0.848, 1.56, 14.306], [6.16, 2.955, 11.624], [3.077, 2.262, 8.37], [6.088, 8.315, 7.189], [6.265, 6.781, 6.699], [6.449, 5.997, 12.289], [3.395, 0.317, 11.964], [3.602, 1.123, 5.712], [4.427, 8.554, 10.979], [8.343, 5.433, 6.399], [1.749, 6.509, 7.9], [4.726, 1.625, 16.022], [10.145, 2.86, 16.432], [5.746, 3.326, 8.621], [9.483, 0.05, 9.943], [5.062, 7.521, 9.926], [5.972, 8.356, 8.822], [3.092, 10.142, 5.21], [4.138, 3.494, 8.47], [6.618, 0.963, 17.744], [0.294, 7.897, 21.767], [0.342, 9.648, 23.722], [4.195, 3.524, 18.641], [1.708, 9.647, 22.247], [10.167, 8.368, 17.511], [9.217, 0.357, 15.656], [6.957, 2.64, 22.265], [3.031, 7.819, 19.537], [5.546, 0.895, 21.777], [8.607, 7.116, 16.802], [2.231, 1.741, 17.35], [9.549, 4.391, 23.357], [0.236, 0.542, 18.409], [8.401, 9.644, 23.787], [2.552, 4.579, 19.294], [10.032, 1.46, 10.377], [8.068, 4.39, 21.979], [1.944, 4.528, 17.44], [6.957, 6.141, 22.265], [3.144, 9.645, 23.781], [8.403, 6.144, 23.787], [1.708, 2.646, 22.244], [6.975, 9.711, 20.186], [6.349, 7.855, 19.606], [7.091, 2.599, 15.643], [8.693, 5.254, 15.515], [6.96, 9.642, 22.261], [2.723, 7.559, 17.632], [4.889, 4.615, 16.122], [5.587, 2.64, 23.738], [5.541, 4.39, 21.779], [1.707, 6.147, 22.247], [2.823, 7.897, 21.963], [7.148, 4.285, 18.205], [8.072, 7.892, 21.974], [9.547, 7.893, 23.357], [5.711, 4.42, 19.598], [4.255, 5.959, 19.617], [5.543, 7.886, 21.778], [8.402, 2.64, 23.79], [9.549, 0.894, 23.356], [5.588, 6.138, 23.738], [1.236, 8.1, 16.506], [0.292, 4.395, 21.766], [5.858, 0.842, 19.544], [1.524, 9.864, 15.764], [1.898, 9.502, 20.039], [0.344, 2.646, 23.723], [3.577, 3.152, 16.525], [6.608, 2.637, 20.178], [4.29, 4.394, 23.359], [5.586, 9.642, 23.728], [0.185, 4.727, 16.241], [1.715, 6.238, 20.095], [2.825, 0.894, 21.961], [9.799, 5.64, 17.799], [4.29, 7.893, 23.359], [6.996, 5.988, 20.195], [6.67, 6.605, 16.643], [2.035, 1.014, 19.23], [2.821, 4.399, 21.963], [0.343, 6.144, 23.724], [0.45, 1.024, 16.468], [0.296, 0.9, 21.765], [4.292, 0.893, 23.358], [4.735, 8.668, 18.978], [1.768, 2.838, 20.072], [8.074, 0.893, 21.97], [6.853, 4.586, 16.291], [3.145, 2.645, 23.774], [3.144, 6.147, 23.778], [3.99, 0.795, 19.276], [8.382, 7.572, 10.145], [2.063, 2.649, 12.298], [7.932, 7.942, 18.512], [0.761, 6.554, 15.419], [9.672, 9.303, 19.646], [10.239, 9.287, 10.674], [0.288, 4.096, 13.886], [8.938, 2.448, 14.095], [9.939, 3.538, 9.197], [9.019, 4.772, 19.643], [9.988, 6.48, 13.331], [4.604, 2.635, 11.891], [4.704, 7.256, 15.332], [1.856, 10.094, 13.59], [5.929, 10.089, 12.319]]}, "structure_after_r2SCAN": {"cell_angstrom": [10.5, 10.5, 29.0], "elements": "O Si Si O O Si Si O O Si O O O O O O Si Si O O O O O Si O O O O O Si O O Si Si Si O O O O O Si O Si O O Si O Si O O O O O O Si Si Si O Si O Si O O O O O Si Si Si O O O O O O O Hf O O Hf Hf O Hf O Hf O O Hf O O O Hf O O Hf O Hf O O Hf O O O O Hf O O O Hf Hf O O O Hf O Hf O Hf O O O Hf O Hf O Hf O O O Hf O O Hf O O Hf O Hf O O O Hf O O O Sr O O O Sr O O Sr Sr Ca Sr O Sr Ca O", "tags": "0111011010010010000011001111000001011000110100110100011000110100110110001221211212112121121222211112112222122112222121112112211212111221221121221111111111111111", "positions_angstrom": [[3.617, 1.126, 7.343], [1.515, 2.95, 13.809], [6.336, 1.228, 16.166], [6.745, 10.359, 15.332], [2.63, 7.328, 5.516], [4.472, 9.481, 12.296], [3.287, 1.839, 11.487], [6.095, 4.151, 5.754], [8.576, 8.306, 15.13], [1.507, 3.139, 6.139], [9.418, 0.23, 5.97], [1.995, 8.211, 9.983], [2.141, 4.634, 5.9], [0.182, 6.115, 5.962], [6.339, 2.843, 10.024], [10.441, 2.784, 5.807], [6.279, 2.517, 5.944], [1.749, 6.162, 6.292], [7.219, 9.412, 6.822], [8.988, 1.961, 7.893], [8.414, 10.299, 13.297], [2.589, 3.471, 14.887], [2.459, 2.173, 5.242], [8.832, 9.543, 6.923], [6.752, 4.317, 12.184], [1.174, 8.319, 12.622], [5.958, 6.381, 10.674], [10.499, 6.707, 11.002], [9.32, 8.074, 6.527], [2.61, 7.685, 8.612], [4.846, 8.746, 6.283], [6.202, 2.205, 7.543], [6.778, 5.261, 6.744], [8.246, 9.86, 14.893], [9.443, 6.507, 6.898], [7.963, 10.297, 10.633], [7.213, 1.822, 12.258], [1.699, 2.822, 7.734], [9.465, 6.393, 8.53], [7.808, 2.2, 5.492], [7.399, 0.194, 12.079], [3.934, 8.958, 13.686], [3.26, 8.761, 6.06], [5.43, 6.234, 13.38], [5.09, 1.649, 5.227], [9.194, 1.832, 6.268], [2.898, 1.798, 9.912], [0.79, 8.089, 11.079], [9.324, 9.931, 8.422], [7.89, 6.686, 12.321], [3.969, 6.852, 8.926], [2.619, 8.9, 7.538], [6.53, 4.688, 8.244], [0.898, 1.536, 14.327], [6.198, 2.936, 11.614], [3.077, 2.262, 8.37], [6.088, 8.315, 7.189], [6.265, 6.781, 6.699], [6.476, 5.974, 12.243], [3.456, 0.283, 11.945], [3.602, 1.123, 5.712], [4.469, 8.508, 11.002], [8.343, 5.433, 6.399], [1.749, 6.509, 7.9], [4.772, 1.577, 16.002], [10.202, 2.82, 16.456], [5.746, 3.326, 8.621], [9.496, 0.072, 9.931], [5.079, 7.497, 9.915], [5.972, 8.356, 8.822], [3.092, 10.142, 5.21], [4.138, 3.494, 8.47], [6.674, 0.936, 17.728], [0.39, 7.843, 21.758], [0.438, 9.594, 23.712], [4.275, 3.485, 18.625], [1.804, 9.592, 22.238], [10.261, 8.282, 17.493], [9.272, 0.322, 15.659], [7.053, 2.585, 22.256], [3.119, 7.766, 19.518], [5.642, 0.84, 21.768], [8.685, 7.06, 16.76], [2.308, 1.678, 17.344], [9.645, 4.336, 23.348], [0.304, 0.495, 18.42], [8.497, 9.59, 23.778], [2.64, 4.523, 19.297], [10.029, 1.483, 10.386], [8.164, 4.335, 21.969], [2.006, 4.477, 17.459], [7.053, 6.086, 22.256], [3.24, 9.59, 23.772], [8.499, 6.09, 23.778], [1.804, 2.591, 22.235], [7.066, 9.646, 20.174], [6.432, 7.792, 19.572], [7.142, 2.552, 15.62], [8.759, 5.207, 15.493], [7.056, 9.587, 22.251], [2.788, 7.536, 17.622], [4.947, 4.563, 16.086], [5.683, 2.586, 23.728], [5.638, 4.335, 21.77], [1.803, 6.092, 22.237], [2.919, 7.842, 21.954], [7.189, 4.23, 18.158], [8.168, 7.837, 21.964], [9.643, 7.838, 23.348], [5.799, 4.366, 19.583], [4.356, 5.924, 19.6], [5.639, 7.831, 21.769], [8.498, 2.585, 23.781], [9.645, 0.839, 23.346], [5.684, 6.084, 23.728], [1.316, 8.055, 16.466], [0.388, 4.341, 21.756], [5.954, 0.782, 19.536], [1.568, 9.833, 15.759], [1.995, 9.447, 20.026], [0.44, 2.591, 23.713], [3.642, 3.113, 16.522], [6.719, 2.589, 20.164], [4.386, 4.339, 23.35], [5.683, 9.588, 23.719], [0.27, 4.668, 16.213], [1.817, 6.184, 20.096], [2.922, 0.84, 21.952], [9.852, 5.565, 17.779], [4.386, 7.838, 23.35], [7.097, 5.926, 20.177], [6.738, 6.556, 16.61], [2.127, 0.961, 19.213], [2.918, 4.344, 21.954], [0.439, 6.09, 23.714], [0.503, 0.983, 16.475], [0.392, 0.845, 21.756], [4.388, 0.838, 23.348], [4.817, 8.644, 18.989], [1.865, 2.778, 20.068], [8.17, 0.838, 21.961], [6.907, 4.545, 16.247], [3.241, 2.591, 23.764], [3.241, 6.093, 23.769], [4.085, 0.775, 19.29], [8.395, 7.603, 10.13], [2.124, 2.598, 12.323], [7.992, 7.905, 18.462], [0.809, 6.51, 15.407], [9.766, 9.217, 19.62], [10.272, 9.323, 10.669], [0.32, 4.053, 13.868], [8.987, 2.404, 14.075], [9.89, 3.572, 9.183], [9.071, 4.581, 19.554], [10.018, 6.451, 13.303], [4.649, 2.607, 11.907], [4.771, 7.23, 15.277], [1.9, 10.086, 13.575], [5.982, 10.038, 12.352]]}, "run_times": ["melt and quench of 2 cells with the learned potential PET-MAD, 64 runs (160 atoms): 2,532 to 5,174 s each on 4 vCPUs (AMD EPYC, Intel Xeon).", "r²SCAN relaxation, 127 runs (160 atoms): 103 to 1,049 s each on 16 vCPUs (AMD EPYC, Intel Xeon).", "HSE06 single point, 4 runs (160 atoms): 415 to 643 s each on 16 vCPUs (AMD EPYC)."]}